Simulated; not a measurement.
{"formula": "CaRh3GeSi", "space_group": "P-6m2", "property": "orbital make-up of the electronic states", "method": {"name": "r²SCAN, with Löwdin's projections of the states", "program": "our DFT code", "known_error": "In our tests on 61 crystals, our DFT code and VASP agreed within 0.05 eV on a centre and 1 point on a share nine times in ten, but another choice of orbitals often changes a share by 10 to 60% of itself, and typically moves a centre by 0.1 eV, or by 0.3 for an early metal's d and 0.7 for a metal's p."}, "notes": ["Our DFT code projects the states on free atoms' orbitals, made orthogonal by Löwdin's method, and our own script averages over energy, so counts and shares are approximate.", "A shell's centre is the mean energy of the middle 80% of its filled states, over all its element's atoms, and its marks are the means around their 10% and 90% points. Its count includes its share of the bonds, so a formally empty shell has one too.", "Energies are from the Fermi level, and states are counted down to −12 eV, or −17 for Ge 4s, Ge 4p and Si 3p. A shell may have gaps between its marks, so its centre is a mean and needn't be a level. Weight in a distant band can pull a mark far out, and the centre too.", "Densities of states are of both spins, and are converged to about 5%, except beside narrow peaks and in dips. Those at the Fermi level are averaged over about 0.1 eV, so beside a steep edge they take in its tail.", "The rest of the states lies in shells that aren't named, such as most elements' outer s, or in no orbital, as between the atoms. Most metals' empty p shells aren't projected on, so their neighbours' counts and shares take in part of that weight.", "The empty d shell of Ca is projected on for the shares, and not for the counts.", "The d shell of Ca is wide enough to take in part of the neighbours' states, so its weight at the Fermi level can be too high."], "values": {"filled_shells": {"Rh 4d": {"electrons_per_atom": 8.5, "centre_eV": -2.7, "lower_mark_eV": -5.2, "upper_mark_eV": -1.0}, "Ge 4s": {"electrons_per_atom": 1.4, "centre_eV": -9.53, "lower_mark_eV": -10.8, "upper_mark_eV": -4.4}, "Ge 4p": {"electrons_per_atom": 2.8, "centre_eV": -3.98, "lower_mark_eV": -6.2, "upper_mark_eV": -1.0}, "Si 3p": {"electrons_per_atom": 2.7, "centre_eV": -4.07, "lower_mark_eV": -6.1, "upper_mark_eV": -1.1}}, "states_at_the_fermi_level_per_eV_per_atom": 0.3, "mean_states_per_eV_per_atom_in_ranges_from_the_fermi_level": {"−1.5 to 0 eV": 0.79, "−0.3 to 0 eV": 0.28, "0 to 0.3 eV": 0.33, "0 to 1.5 eV": 0.38}, "shares_at_the_fermi_level_percent": {"Rh 4d": 55, "Ge 4p": 14, "Si 3p": 12, "Ca 3d": 6, "Ge 4s": 1, "the rest": 12}, "states_at_the_fermi_level_per_eV_per_atom_of_its_element": {"Ca 3d": 0.12, "Rh 4d": 0.33, "Ge 4s": 0.023, "Ge 4p": 0.24, "Si 3p": 0.21}}, "structure": {"cell": {"a": 5.633, "c": 3.621}, "sites": [["Ca", "1a", 0, 0, 0], ["Rh", "3k", 0.5034, 0.4966, 0.5], ["Ge", "1c", "1/3", "2/3", 0], ["Si", "1e", "2/3", "1/3", 0]], "relaxed_in": "r²SCAN", "starting_structure": "a calculated one from the Open Quantum Materials Database"}, "ground_state": {"method": "r²SCAN", "program": "our DFT code", "energy_above_hull_meV_per_atom": 27, "magnetic_order": "none"}, "notes_on_the_results": {"notes": ["Within 1.5 eV of the Fermi level the density of states, per eV and atom and averaged over about 0.1 eV, is highest (1.55) at the lower end of that range. Within 1.5 eV of the Fermi level it is lowest (0.17) at +0.60 eV."]}, "run_times": {"this_property": ["Our DFT code, r²SCAN single point with density of states, 2 runs (6 atoms, 490 k-points, 3,528-point k-mesh for the density of states): 42 to 43 s each on 4 vCPUs (AMD EPYC).", "Of these, the runs added for the analysis of the shells (methods run: r²SCAN) used 2.9 vCPU-minutes.", "Of these, the runs added for the analysis of the Fermi level (methods run: r²SCAN) used 2.8 vCPU-minutes.", "A calculation may also rest on runs that weren't added for it."]}}